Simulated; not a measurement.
{"series": "A free film of antipolar orthorhombic (Pbca) HfO2 with (211) faces, 5 layers of cations thick, at its crystal's own lattice, with both faces ended alike", "what_changes": "the ending", "about": "These values are gathered from the members' own records, and the series may have further members that aren't given here. A pair of members is compared in the methods that have both. The methods disagree on it if two put it in opposite orders, each by more than any stated margin, and it's otherwise too close to tell if one is within that margin. Signs are counted likewise. A percentage is null where the mean size is within the margin. Agreement between methods doesn't show that they're right.", "quantities": [{"quantity": "the film's gap, in eV", "methods_and_checks": [{"for": ["bare"], "about": "Single points, in VASP unless another code is named, on r²SCAN+rVV10 structures that the learned potential PET-MAD searched, at 0 K with static nuclei. One-shot HSE06 is HSE06's energy and levels on r²SCAN+rVV10's orbitals, without self-consistency. The crystals' ionisation energies in HSE06, one-shot or self-consistent, against 9 from photoemission on oxides and GaN: 7% off on average (our mark is 10%), and 3 are too large in size; the changes between them are 71% off (mark 50%), and 24 of 27 go the right way. This missed our marks. A search with twice the effort, from another seed, found a lower form, by over 0.02 J/m², in 0 of 40 bare films that keep their phase. The largest gain was 0.00 J/m², or 0% of their mean surface energy. The records give the forms so found, but a film with no such start may have missed as much. One-shot gaps are wider than self-consistent ones by 10% in TiO2, 32% in CeO2, and within 5% of them in our other compounds that had both."}, {"for": ["4 × (H2O taken up) on each face", "8 × (H2O taken up) on each face", "3 × (HF taken up) on each face", "4 × (O replaced by NH) on each face"], "about": "Single points, in VASP unless another code is named, on r²SCAN+rVV10 structures that the learned potential PET-MAD searched, at 0 K with static nuclei. One-shot HSE06 is HSE06's energy and levels on r²SCAN+rVV10's orbitals, without self-consistency. The crystals' ionisation energies in HSE06, one-shot or self-consistent, against 9 from photoemission on oxides and GaN: 7% off on average (our mark is 10%), and 3 are too large in size; the changes between them are 71% off (mark 50%), and 24 of 27 go the right way. This missed our marks. A search with twice the effort, from another seed, found a lower form, by over 0.02 J/m², in 3 of 34 films with an ending or moved ions that keep their phase. The largest gain was 0.09 J/m², or 8% of their mean surface energy. The records give the forms so found, but a film with no such start may have missed as much. With hydrogen on the faces, the levels depend on which of several nearly tied arrangements is lowest. In 33 of our first 94 watered films with several forms, those within 0.1 eV of each other differed by over 0.5 eV in the vacuum's step, and by up to 1.9 eV, or 30% of an ionisation energy. One-shot gaps are wider than self-consistent ones by 10% in TiO2, 32% in CeO2, and within 5% of them in our other compounds that had both."}, {"for": ["4 × (O replaced by 2 F) on each face"], "about": "Single points, in VASP unless another code is named, on r²SCAN+rVV10 structures that the learned potential PET-MAD searched, at 0 K with static nuclei. One-shot HSE06 is HSE06's energy and levels on r²SCAN+rVV10's orbitals, without self-consistency. The crystals' ionisation energies in HSE06, one-shot or self-consistent, against 9 from photoemission on oxides and GaN: 7% off on average (our mark is 10%), and 3 are too large in size; the changes between them are 71% off (mark 50%), and 24 of 27 go the right way. This missed our marks. A search with twice the effort, from another seed, found a lower form, by over 0.02 J/m², in 3 of 34 films with an ending or moved ions that keep their phase. The largest gain was 0.09 J/m², or 8% of their mean surface energy. The records give the forms so found, but a film with no such start may have missed as much. One-shot gaps are wider than self-consistent ones by 10% in TiO2, 32% in CeO2, and within 5% of them in our other compounds that had both."}], "members": [{"member": "bare", "r²SCAN+rVV10": 4.32, "one-shot HSE06": 5.55}, {"member": "4 × (H2O taken up) on each face", "r²SCAN+rVV10": 4.75, "one-shot HSE06": 6.0}, {"member": "8 × (H2O taken up) on each face", "note": "Some of its molecules are on no cation, and its levels depend on how those are turned, so they aren't compared."}, {"member": "3 × (HF taken up) on each face", "r²SCAN+rVV10": 4.78, "one-shot HSE06": 6.06}, {"member": "4 × (O replaced by 2 F) on each face", "r²SCAN+rVV10": 4.87, "one-shot HSE06": 6.13}, {"member": "4 × (O replaced by NH) on each face", "r²SCAN+rVV10": 4.4, "one-shot HSE06": 5.51}], "agreement": {"margin": 0.05, "one-shot HSE06 against r²SCAN+rVV10": {"on_each_member's_sign": {"agree": 5, "disagree": 0}, "on_each_pair's_order": {"agree": 8, "disagree": 0, "too_close_to_tell": 2}, "mean_difference": 1.23, "mean_absolute_difference_as_percent_of_the_mean_size": 26.5, "mean_absolute_difference_in_changes_between_members_as_percent_of_their_mean_size": 25.0}}}, {"quantity": "the crystal's ionisation energy through the film's faces, as their mean, in eV", "methods_and_checks": [{"for": ["bare"], "about": "Single points, in VASP unless another code is named, on r²SCAN+rVV10 structures that the learned potential PET-MAD searched, at 0 K with static nuclei. One-shot HSE06 is HSE06's energy and levels on r²SCAN+rVV10's orbitals, without self-consistency. The crystals' ionisation energies in HSE06, one-shot or self-consistent, against 9 from photoemission on oxides and GaN: 7% off on average (our mark is 10%), and 3 are too large in size; the changes between them are 71% off (mark 50%), and 24 of 27 go the right way. This missed our marks. A search with twice the effort, from another seed, found a lower form, by over 0.02 J/m², in 0 of 40 bare films that keep their phase. The largest gain was 0.00 J/m², or 0% of their mean surface energy. The records give the forms so found, but a film with no such start may have missed as much. One-shot gaps are wider than self-consistent ones by 10% in TiO2, 32% in CeO2, and within 5% of them in our other compounds that had both."}, {"for": ["4 × (H2O taken up) on each face", "8 × (H2O taken up) on each face", "3 × (HF taken up) on each face", "4 × (O replaced by NH) on each face"], "about": "Single points, in VASP unless another code is named, on r²SCAN+rVV10 structures that the learned potential PET-MAD searched, at 0 K with static nuclei. One-shot HSE06 is HSE06's energy and levels on r²SCAN+rVV10's orbitals, without self-consistency. The crystals' ionisation energies in HSE06, one-shot or self-consistent, against 9 from photoemission on oxides and GaN: 7% off on average (our mark is 10%), and 3 are too large in size; the changes between them are 71% off (mark 50%), and 24 of 27 go the right way. This missed our marks. A search with twice the effort, from another seed, found a lower form, by over 0.02 J/m², in 3 of 34 films with an ending or moved ions that keep their phase. The largest gain was 0.09 J/m², or 8% of their mean surface energy. The records give the forms so found, but a film with no such start may have missed as much. With hydrogen on the faces, the levels depend on which of several nearly tied arrangements is lowest. In 33 of our first 94 watered films with several forms, those within 0.1 eV of each other differed by over 0.5 eV in the vacuum's step, and by up to 1.9 eV, or 30% of an ionisation energy. One-shot gaps are wider than self-consistent ones by 10% in TiO2, 32% in CeO2, and within 5% of them in our other compounds that had both."}, {"for": ["4 × (O replaced by 2 F) on each face"], "about": "Single points, in VASP unless another code is named, on r²SCAN+rVV10 structures that the learned potential PET-MAD searched, at 0 K with static nuclei. One-shot HSE06 is HSE06's energy and levels on r²SCAN+rVV10's orbitals, without self-consistency. The crystals' ionisation energies in HSE06, one-shot or self-consistent, against 9 from photoemission on oxides and GaN: 7% off on average (our mark is 10%), and 3 are too large in size; the changes between them are 71% off (mark 50%), and 24 of 27 go the right way. This missed our marks. A search with twice the effort, from another seed, found a lower form, by over 0.02 J/m², in 3 of 34 films with an ending or moved ions that keep their phase. The largest gain was 0.09 J/m², or 8% of their mean surface energy. The records give the forms so found, but a film with no such start may have missed as much. One-shot gaps are wider than self-consistent ones by 10% in TiO2, 32% in CeO2, and within 5% of them in our other compounds that had both."}], "members": [{"member": "bare", "r²SCAN+rVV10": 7.6, "one-shot HSE06": 8.36}, {"member": "4 × (H2O taken up) on each face", "r²SCAN+rVV10": 6.77, "one-shot HSE06": 7.53}, {"member": "8 × (H2O taken up) on each face", "note": "Some of its molecules are on no cation, and its levels depend on how those are turned, so they aren't compared."}, {"member": "3 × (HF taken up) on each face", "r²SCAN+rVV10": 8.04, "one-shot HSE06": 8.8}, {"member": "4 × (O replaced by 2 F) on each face", "r²SCAN+rVV10": 8.37, "one-shot HSE06": 9.12}, {"member": "4 × (O replaced by NH) on each face", "r²SCAN+rVV10": 6.47, "one-shot HSE06": 7.23}], "agreement": {"margin": 0.05, "one-shot HSE06 against r²SCAN+rVV10": {"on_each_member's_sign": {"agree": 5, "disagree": 0}, "on_each_pair's_order": {"agree": 10, "disagree": 0}, "mean_difference": 0.758, "mean_absolute_difference_as_percent_of_the_mean_size": 10.2, "mean_absolute_difference_in_changes_between_members_as_percent_of_their_mean_size": 0.4}}}, {"quantity": "the mean surface stress, in N/m", "methods_and_checks": [{"for": ["bare"], "about": "Single points, in VASP unless another code is named, on r²SCAN+rVV10 structures that the learned potential PET-MAD searched, at 0 K with static nuclei. One-shot HSE06 is HSE06's energy and levels on r²SCAN+rVV10's orbitals, without self-consistency. It hasn't been checked against measurements. A search with twice the effort, from another seed, found a lower form, by over 0.02 J/m², in 0 of 40 bare films that keep their phase. The largest gain was 0.00 J/m², or 0% of their mean surface energy. The records give the forms so found, but a film with no such start may have missed as much."}, {"for": ["4 × (H2O taken up) on each face", "8 × (H2O taken up) on each face", "3 × (HF taken up) on each face", "4 × (O replaced by 2 F) on each face", "4 × (O replaced by NH) on each face"], "about": "Single points, in VASP unless another code is named, on r²SCAN+rVV10 structures that the learned potential PET-MAD searched, at 0 K with static nuclei. One-shot HSE06 is HSE06's energy and levels on r²SCAN+rVV10's orbitals, without self-consistency. It hasn't been checked against measurements. A search with twice the effort, from another seed, found a lower form, by over 0.02 J/m², in 3 of 34 films with an ending or moved ions that keep their phase. The largest gain was 0.09 J/m², or 8% of their mean surface energy. The records give the forms so found, but a film with no such start may have missed as much."}], "members": [{"member": "bare", "r²SCAN+rVV10": 4.0}, {"member": "4 × (H2O taken up) on each face", "r²SCAN+rVV10": 2.53}, {"member": "8 × (H2O taken up) on each face", "note": "Some of its molecules are on no cation, and its levels depend on how those are turned, so they aren't compared.", "r²SCAN+rVV10": 0.48}, {"member": "3 × (HF taken up) on each face", "r²SCAN+rVV10": 2.33}, {"member": "4 × (O replaced by 2 F) on each face", "r²SCAN+rVV10": 2.29}, {"member": "4 × (O replaced by NH) on each face", "r²SCAN+rVV10": 3.28}]}, {"quantity": "the mean surface energy of its two faces, against free H2O at 0 K, in J/m²", "methods_and_checks": ["Single points, in VASP unless another code is named, on r²SCAN+rVV10 structures that the learned potential PET-MAD searched, at 0 K with static nuclei. One-shot HSE06 is HSE06's energy and levels on r²SCAN+rVV10's orbitals, without self-consistency. r²SCAN+rVV10's adsorption energies of water, with no vibrations, against 10 heats measured on oxides' powders: 39% off on average (our mark is 25%), and 10 are too large in size; the changes between them are 59% off (mark 50%), and 26 of 33 go the right way. This missed our marks. r²SCAN+rVV10's adsorption energies of water and ammonia, with no vibrations, against 6 from thermal desorption off single faces of TiO2 and MgO: 24% off on average (our mark is 25%), and 5 are too large in size; the changes between them are 40% off (mark 50%), and 6 of 6 go the right way. This met our marks. r²SCAN+rVV10's surface energies with water, against 7 measured on powders: 62% off on average (our mark is 25%), and 0 are too large in size; the changes between them are 92% off (mark 50%), and 13 of 17 go the right way. This missed our marks. A search with twice the effort, from another seed, found a lower form, by over 0.02 J/m², in 3 of 34 films with an ending or moved ions that keep their phase. The largest gain was 0.09 J/m², or 8% of their mean surface energy. The records give the forms so found, but a film with no such start may have missed as much."], "members": [{"member": "4 × (H2O taken up) on each face", "r²SCAN+rVV10": 0.509, "r²SCAN": 0.361, "PBEsol": 0.292, "LDA": 0.24, "one-shot HSE06": 0.365}, {"member": "8 × (H2O taken up) on each face", "note": "Some of its molecules are on no cation, and its levels depend on how those are turned, so they aren't compared.", "r²SCAN+rVV10": -0.253, "r²SCAN": -0.292, "PBEsol": -0.382, "LDA": -0.72}], "agreement": {"margin": 0.02, "all methods": {"on_each_member's_sign": {"agree": 2, "disagree": 0}, "on_each_pair's_order": {"agree": 1, "disagree": 0}}, "r²SCAN against r²SCAN+rVV10": {"on_each_member's_sign": {"agree": 2, "disagree": 0}, "on_each_pair's_order": {"agree": 1, "disagree": 0}, "mean_difference": -0.0935, "mean_absolute_difference_as_percent_of_the_mean_size": 24.5, "mean_absolute_difference_in_changes_between_members_as_percent_of_their_mean_size": 14.3}, "PBEsol against r²SCAN+rVV10": {"on_each_member's_sign": {"agree": 2, "disagree": 0}, "on_each_pair's_order": {"agree": 1, "disagree": 0}, "mean_difference": -0.173, "mean_absolute_difference_as_percent_of_the_mean_size": 45.4, "mean_absolute_difference_in_changes_between_members_as_percent_of_their_mean_size": 11.5}, "LDA against r²SCAN+rVV10": {"on_each_member's_sign": {"agree": 2, "disagree": 0}, "on_each_pair's_order": {"agree": 1, "disagree": 0}, "mean_difference": -0.368, "mean_absolute_difference_as_percent_of_the_mean_size": 96.6, "mean_absolute_difference_in_changes_between_members_as_percent_of_their_mean_size": 26.0}}}, {"quantity": "the film's energy over the compound's usual crystal, against free H2O at 0 K, in meV per cation", "methods_and_checks": ["Single points, in VASP unless another code is named, on r²SCAN+rVV10 structures that the learned potential PET-MAD searched, at 0 K with static nuclei. One-shot HSE06 is HSE06's energy and levels on r²SCAN+rVV10's orbitals, without self-consistency. r²SCAN+rVV10's adsorption energies of water, with no vibrations, against 10 heats measured on oxides' powders: 39% off on average (our mark is 25%), and 10 are too large in size; the changes between them are 59% off (mark 50%), and 26 of 33 go the right way. This missed our marks. r²SCAN+rVV10's adsorption energies of water and ammonia, with no vibrations, against 6 from thermal desorption off single faces of TiO2 and MgO: 24% off on average (our mark is 25%), and 5 are too large in size; the changes between them are 40% off (mark 50%), and 6 of 6 go the right way. This met our marks. r²SCAN+rVV10's surface energies with water, against 7 measured on powders: 62% off on average (our mark is 25%), and 0 are too large in size; the changes between them are 92% off (mark 50%), and 13 of 17 go the right way. This missed our marks. A search with twice the effort, from another seed, found a lower form, by over 0.02 J/m², in 3 of 34 films with an ending or moved ions that keep their phase. The largest gain was 0.09 J/m², or 8% of their mean surface energy. The records give the forms so found, but a film with no such start may have missed as much."], "members": [{"member": "4 × (H2O taken up) on each face", "r²SCAN+rVV10": 166.1, "r²SCAN": 144.9, "PBEsol": 123.9, "LDA": 96.1, "one-shot HSE06": 158.8}, {"member": "8 × (H2O taken up) on each face", "note": "Some of its molecules are on no cation, and its levels depend on how those are turned, so they aren't compared.", "r²SCAN+rVV10": -46.6, "r²SCAN": -37.4, "PBEsol": -64.3, "LDA": -172.1}], "agreement": {"margin": 3.0, "all methods": {"on_each_member's_sign": {"agree": 2, "disagree": 0}, "on_each_pair's_order": {"agree": 1, "disagree": 0}}, "r²SCAN against r²SCAN+rVV10": {"on_each_member's_sign": {"agree": 2, "disagree": 0}, "on_each_pair's_order": {"agree": 1, "disagree": 0}, "mean_difference": -6.0, "mean_absolute_difference_as_percent_of_the_mean_size": 14.3, "mean_absolute_difference_in_changes_between_members_as_percent_of_their_mean_size": 14.3}, "PBEsol against r²SCAN+rVV10": {"on_each_member's_sign": {"agree": 2, "disagree": 0}, "on_each_pair's_order": {"agree": 1, "disagree": 0}, "mean_difference": -29.9, "mean_absolute_difference_as_percent_of_the_mean_size": 28.2, "mean_absolute_difference_in_changes_between_members_as_percent_of_their_mean_size": 11.5}, "LDA against r²SCAN+rVV10": {"on_each_member's_sign": {"agree": 2, "disagree": 0}, "on_each_pair's_order": {"agree": 1, "disagree": 0}, "mean_difference": -97.8, "mean_absolute_difference_as_percent_of_the_mean_size": 91.9, "mean_absolute_difference_in_changes_between_members_as_percent_of_their_mean_size": 26.1}}}, {"quantity": "the energy of the change from the bare film, against free H2O at 0 K, in eV for each (H2O taken up)", "methods_and_checks": ["Single points, in VASP unless another code is named, on r²SCAN+rVV10 structures that the learned potential PET-MAD searched, at 0 K with static nuclei. One-shot HSE06 is HSE06's energy and levels on r²SCAN+rVV10's orbitals, without self-consistency. r²SCAN+rVV10's adsorption energies of water, with no vibrations, against 10 heats measured on oxides' powders: 39% off on average (our mark is 25%), and 10 are too large in size; the changes between them are 59% off (mark 50%), and 26 of 33 go the right way. This missed our marks. r²SCAN+rVV10's adsorption energies of water and ammonia, with no vibrations, against 6 from thermal desorption off single faces of TiO2 and MgO: 24% off on average (our mark is 25%), and 5 are too large in size; the changes between them are 40% off (mark 50%), and 6 of 6 go the right way. This met our marks. r²SCAN+rVV10's surface energies with water, against 7 measured on powders: 62% off on average (our mark is 25%), and 0 are too large in size; the changes between them are 92% off (mark 50%), and 13 of 17 go the right way. This missed our marks. A search with twice the effort, from another seed, found a lower form, by over 0.02 J/m², in 3 of 34 films with an ending or moved ions that keep their phase. The largest gain was 0.09 J/m², or 8% of their mean surface energy. The records give the forms so found, but a film with no such start may have missed as much."], "members": [{"member": "4 × (H2O taken up) on each face", "r²SCAN+rVV10": -1.577, "r²SCAN": -1.418, "PBEsol": -1.404, "LDA": -1.825, "one-shot HSE06": -1.22}, {"member": "8 × (H2O taken up) on each face", "note": "Some of its molecules are on no cation, and its levels depend on how those are turned, so they aren't compared.", "r²SCAN+rVV10": -1.32, "r²SCAN": -1.165, "PBEsol": -1.173, "LDA": -1.583}], "agreement": {"margin": 0.03, "all methods": {"on_each_member's_sign": {"agree": 2, "disagree": 0}, "on_each_pair's_order": {"agree": 1, "disagree": 0}}, "r²SCAN against r²SCAN+rVV10": {"on_each_member's_sign": {"agree": 2, "disagree": 0}, "on_each_pair's_order": {"agree": 1, "disagree": 0}, "mean_difference": 0.157, "mean_absolute_difference_as_percent_of_the_mean_size": 10.8, "mean_absolute_difference_in_changes_between_members_as_percent_of_their_mean_size": 1.6}, "PBEsol against r²SCAN+rVV10": {"on_each_member's_sign": {"agree": 2, "disagree": 0}, "on_each_pair's_order": {"agree": 1, "disagree": 0}, "mean_difference": 0.16, "mean_absolute_difference_as_percent_of_the_mean_size": 11.0, "mean_absolute_difference_in_changes_between_members_as_percent_of_their_mean_size": 10.1}, "LDA against r²SCAN+rVV10": {"on_each_member's_sign": {"agree": 2, "disagree": 0}, "on_each_pair's_order": {"agree": 1, "disagree": 0}, "mean_difference": -0.255, "mean_absolute_difference_as_percent_of_the_mean_size": 17.6, "mean_absolute_difference_in_changes_between_members_as_percent_of_their_mean_size": 5.8}}}]}